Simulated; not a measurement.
{"formula": "NiCoGaO4", "space_group": "P4_122", "property": "effective masses", "method": {"name": "r²SCAN+U without spin–orbit coupling or phonons, as the bare bands' conductivity masses, averaged over each edge's carriers at 300 K", "program": "The DFT code and BoltzTraP2 26.3.1"}, "notes": ["A carrier's mass is the harmonic mean over directions.", "The distance to the next band is the least at one k-point, among the states within 0.1 eV of the edge.", "The moments are held in their order, which a real crystal may have lost at 300 K. Another order, even of nearly the same energy, can halve or double a heavy mass.", "These masses can depend strongly on the U, and with the same U two codes differed by a quarter in one of our tests. Real carriers in such a crystal may hop as small polarons, which are left out.", "The remaining notes are on the crystal's structure and ground state.", "In our tests on oxides of divalent Mn or Ni, the gap in r²SCAN with a U was mostly too narrow, by up to 1.8 eV.", "r²SCAN+U can choose the wrong magnetic order, or give one to a crystal that really has none."], "caution": "Some of these results are doubtful; see the notes after them.", "structure": {"cell": {"a": 5.779, "c": 8.102}, "sites": [["Ni", "4a", 0, 0.2489, 0], ["Co", "4b", 0.5, 0.2518, 0], ["Ga", "4c", 0.2533, 0.2533, 0.375], ["O", "8d", 0.0173, 0.264, 0.748], ["O", "8d", 0.2631, 0.486, 0.9868]], "relaxed_in": "r²SCAN+U (U = 2.4 eV on Ni and 2.3 eV on Co)", "starting_structure": "a guess, made by putting other elements into another crystal's structure, and relaxing or resizing it with learned potentials"}, "values": {"electron_mass_mₑ": 1.3, "electron_masses_by_direction_mₑ": {"in the ab plane": 0.91, "along c": 6.0}, "electron_density_of_states_mass_mₑ": 1.5, "effective_density_of_conduction_states_at_300_K_per_cm3": 4.7e+19, "distance_to_the_next_conduction_band_of_its_spin_eV": 0.0, "hole_mass_mₑ": 4.0, "hole_masses_by_direction_mₑ": {"in the ab plane": 7.1, "along c": 2.2}, "hole_density_of_states_mass_mₑ": 6.1, "effective_density_of_valence_states_at_300_K_per_cm3": 3.8e+20, "distance_to_the_next_valence_band_of_its_spin_eV": 0.0}, "ground_state": {"method": "r²SCAN+U", "program": "dft", "energy_above_hull_meV_per_atom": 0, "magnetic_order": "antiferromagnetic"}, "notes_on_the_results": {"notes": ["The magnetic cell is twice as large as the crystal's primitive cell. That folds the bands, so the next band can be the same one, brought from another wavevector."], "on_the_method": {"known_error": "We have no test on magnets or on bands as narrow as its holes', whose masses depend strongly on the functional and the U, and whose real carriers often hop as small polarons."}}, "run_times": {"this_property": ["r²SCAN+U single point with band energies, 9 runs (56 atoms, 96 k-points, spin-polarised): from 2.1 min (bands at 1 k-point) to 8.9 min (bands at 160 k-points) on 16 vCPUs (AMD EPYC), summing to 55 min.", "BoltzTraP2, band interpolation and Boltzmann transport (56 atoms, 32 bands, 391 irreducible k-points): 8 s on 4 vCPUs (AMD EPYC).", "Together these used 15 vCPU-hours."]}}